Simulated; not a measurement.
{"formula": "PbCu2F6", "space_group": "C2/m", "property": "magnetic ground state among collinear orders", "method": {"name": "r²SCAN+U (U = 3 eV on Cu)", "program": "dft", "known_error": "It can choose the wrong order, or give one to a crystal that really has none, and on three antiferromagnets of divalent Cu in our tests, r²SCAN with a U made the strongest coupling 1.3 to 1.9 times the measured one. Its competing phases and elements may have used any of our builds. Put on one zero, their energies agreed within 0.13 meV per atom in nine of ten, but about one magnetic run in fifty ended in another state."}, "notes": ["The moments are spins alone, and a site's is that within a sphere whose radius is about 0.4 of its atom's shortest bond.", "A label such as F2 counts that element's sites, in the structure's order.", "The values with spin–orbit coupling rest on a further run, with no atom moved and the spins started along c. All the others leave it out.", "In our tests on five chlorides and bromides, the gap in r²SCAN with a U was up to 1.5 eV too narrow. We have tested no fluoride, whose gap may be several eV too narrow.", "Where Cu is beyond divalent, the gap and the moments can be false: r²SCAN with a U gave both to LaCuO₃, whose films are paramagnetic metals (Wang et al., arXiv:2504.07369, 2025).", "With a U, an order of the d orbitals can distort a crystal far more than it really does."], "caution": "Some of these results are doubtful; see the notes after them.", "structure": {"cell": {"a": 5.634, "b": 8.828, "c": 5.254, "beta": 93.83}, "sites": [["Pb", "2a", 0, 0, 0], ["Cu", "4h", 0, 0.332, 0.5], ["F", "4i", 0.372, 0, 0.2915], ["F", "8j", 0.1638, 0.1862, 0.7136]], "relaxed_in": "r²SCAN+U (U = 3 eV on Cu)", "starting_structure": "a calculated one from the Alexandria database"}, "values": {"magnetic_order": "antiferromagnetic", "kind_of_order_is_decided_in_this_method": true, "net_moment_μB_per_formula_unit": 0.0, "site_moments_μB": {"Cu": [0.8, -0.8], "F2": [0.05, -0.05]}, "with_spin_orbit": {"sizes_of_spin_moments_μB": {"Cu": 0.8}}, "without_it_on_the_same_k_points": {"sizes_of_spin_moments_μB": {"Cu": 0.8}}, "list_of_orders": [{"order": "the ground state's order (spins opposed in all of the Cu–Cu pairs at 2.97 Å, all at 3.17 Å and none at 5.25 Å)", "energy_meV_per_magnetic_atom": -2.0}, {"order": "spins opposed in all of the Cu–Cu pairs at 2.97 Å, half at 3.17 Å and all at 5.25 Å", "energy_meV_per_magnetic_atom": -2.0}, {"order": "spins opposed in all of the Cu–Cu pairs at 2.97 Å, none at 3.17 Å and none at 5.25 Å", "energy_meV_per_magnetic_atom": -1.9}, {"order": "spins opposed in all of the Cu–Cu pairs at 2.97 Å, all at 3.17 Å and all at 5.25 Å", "energy_meV_per_magnetic_atom": -1.8}, {"order": "parallel spins", "energy_meV_per_magnetic_atom": 0}]}, "ground_state": {"method": "r²SCAN+U", "program": "dft", "energy_above_hull_meV_per_atom": 26}, "notes_on_the_results": {"notes": ["By their coarse meshes of k-points, the list's energies can be several meV off.", "The crystal's relaxation began in space group P-31m with 9 atoms in the primitive cell, and didn't keep that symmetry.", "Spins are opposed in all of the Cu–Cu pairs at 2.97 Å and in all at 3.17 Å. The spins form alternating (110) layers, 1.6 to 3.1 Å apart.", "This is the lowest state found from 13 collinear starts. The list's distances and energies, per Cu, are from rougher runs with fewer k-points, on the structure relaxed from parallel spins. With the full k-points, and relaxed only where that promised a gain, this state lies 2.0 meV per Cu below parallel spins. Relaxing this order promised next to no gain, so its structure is the one to which the parallel start relaxed. The list leaves out further states, from −1.8 up.", "The electrons with a U may settle in several states, and this is the lowest that a search found in this cell. The orbitals with a U have less symmetry than the starting structure, and the atoms were free to follow. A run that starts from free atoms' orbitals, with high parallel spins, ends instead in a metal. That lies 104 meV per atom above the lowest state that a search of the orbitals finds, with both on a starting guess that a learned potential had relaxed and DFT hadn't."]}}